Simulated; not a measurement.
{"film": "amorphous In–Zn oxide (In:Zn = 1:3)", "defect": "an oxygen vacancy", "method": "Plane-wave PAW DFT in VASP 6.6.1, with the potentials In_d, Ga_d_GW, Zn, O and H, at 450 eV, in a periodic amorphous cell of about 72 metal atoms, made self-consistent at the one k-point (¼, ¼, ¼). Each run begins with a rough one in PBEsol, which in a charged cell gives a BRMIX warning, as it starts from neutral atoms. Every run is a single point at a structure that r²SCAN relaxed in our DFT code, in a cell that a learned potential had quenched. A defect's structure is a minimum from a search about one site. It needn't be the lowest there, nor its charge the stable one. The cell has one defect for about 100 O, and a uniform background cancels any charge. Its O are matched to the perfect film's by the least movement, which also names any vacant site, and a distance from the defect is from the nearest of that site and its H. r²SCAN and LAK are meta-GGAs, and HSE06 is a screened hybrid. A shift is a core electron's binding energy, as XPS sees it, less its element's mean in the perfect cell. An initial-state shift has no hole, and is that of the depth of r²SCAN's 1s level, for the metals too. A shift with the hole comes from the cost in total energy of taking an electron from one atom's O 1s, In 3d, Ga 2p or Zn 2p shell and out of the cell, while the valence electrons relax, without spin, and the atoms and the other core electrons are held. That cost less the 1s level's depth is set against its mean over eight O, or two atoms of that metal, drawn at random from the perfect cell, and the difference is added to the initial-state shift. A defect's cell is aligned with the perfect one on the levels of the half of the atoms that lie furthest from the defect. The atoms described are any hydroxyl's O, the nearest metal to any H on metal and, where electrons are trapped, the nearby metal or pair of metals whose spheres gain most s electrons in r²SCAN. Beside an H, those must also match the metals that hold the electrons in our DFT code. If that leaves no O or no metal, the most changed one is added, which is that within 4 Å whose 1s level the defect moves most, up or down. In, Ga and Zn count as bonded to O within 2.65, 2.35 and 2.5 Å, and to H within 2.45, 2.2 and 2.25, and H to O within 1.3.", "film's_making": "The film is modelled by 7 cubic, periodic and stoichiometric cells of 153 atoms, with no surface and no hydrogen of their own. A learned potential cooled each from a melt, at 30 K/ps from 1,900 to 700 K, at no pressure. Most compositions were cooled more slowly, but those like this one then tend to crystallise. 3 more of this film's cells were dropped for beginning to crystallise. r²SCAN relaxed the cells to zero pressure, though a cube keeps a shear stress of about 1 GPa, and aged them: it put a vacancy (neutral, and +2) or a proton at each O, or a hydride beside each metal atom, relaxed, undid that and relaxed again, and kept any form that was over 0.04 eV lower with no O–O or metal–metal bond. A wider search can still find lower ones. A sputtered or ALD film isn't made so, and its structure may differ.", "known_errors": "An initial-state shift can have the wrong sign beside a defect: in our first 450 or so defects, r²SCAN's hole added 0.4 to 1.0 eV at a hydroxyl, and took 0.3 to 1.0 eV from a metal with trapped electrons, 0.2 ± 0.1 from a hydride's metal and 0.1 ± 0.2 from an O beside a vacancy. Beside a charged defect that was alone, with no free carriers, the shifts would be roughly 0.2 eV higher for each positive charge and lower for each negative one, which can be 100% of them, and that isn't added. The few drawn atoms leave the zero of the shifts with a hole unsure by about 0.04 eV, or 8% of a shift of 0.5 eV. In five defects' cells, a cutoff of 600 eV or four k-points moved r²SCAN's shifts by at most 0.01 eV, or 2% of their mean size. Between gases, such shifts were within about 5% of those of PySCF with all electrons, though each metal had only two or three gases. No larger cell was tried, and no second code has repeated a film.", "lab_check": "Against hydroxyls' measured O 1s shifts in eight crystalline hydroxides and oxyhydroxides, r²SCAN's were 14% (0.16 eV) off on average, mostly too small, which passes our bar of 25%. LAK's and HSE06's were 12% off. In amorphous InGaZnO₄, ZnGa₂O₄ and ZnAl₂O₄, seven separations of O 1s from a metal's line, less the same in that metal's own oxide, were 92% (0.23 eV) off in r²SCAN, which misses that bar, though the sources themselves scatter by 0.1 to 0.3 eV. The shifts of metal–metal bonds in GaSe and InSe had the right sign and were 33% too small, but are too few for a test. No shift at a vacancy or a hydride was checked.", "series": "XPS shifts: oxygen vacancies in amorphous In–Zn oxide (In:Zn = 1:3)", "cell": {"name": "cell 6, site 74", "atoms_with_no_defect": "In18 Zn54 O81", "side_Å": 12.46, "film's_density_g/cm³": 6.03}, "charge": "0", "metals_about_the_vacant_site_in_the_perfect_film": "In2Zn2", "atoms_within_4_Å_of_the_defect_or_described_below,_by_their_numbers_in_this_cell,_xyz_in_Å": "the vacant site: 0.00 0.00 0.00; Zn 45: -0.14 0.99 1.49; In 9: 0.56 -2.10 0.17; In 12: -2.18 -0.39 0.32; Zn 68: 2.12 0.64 -0.98; O 138: 2.49 -0.76 0.27; O 123: -2.24 -0.07 -1.81; O 104: -2.07 1.09 1.85; O 92: -1.72 -2.42 0.69; Zn 51: 2.14 -0.52 2.20; O 150: 0.51 -2.45 -1.89; O 127: 0.85 -2.06 2.29; Zn 65: -1.07 -1.46 -2.63; O 121: 0.55 2.81 1.45; O 133: 0.81 0.57 3.25; Zn 48: -1.99 1.65 -2.61; O 84: 2.15 0.92 -2.85; O 78: 2.87 2.41 -0.70", "about_this_form": ["In r²SCAN this form's highest filled level lies over the conduction edge or within 0.3 eV of it, so in a larger cell the band may take its electrons.", "Zn 68 gains under 0.2 e of Bader charge in our DFT code's r²SCAN, or a tenth of the two trapped electrons, so it isn't counted as sharing them."], "atoms": [{"line": "O 1s of atom 138", "is": "the most changed O within 4 Å", "neighbours_(and_how_many_O_each_metal_has)": "Zn at 1.91 Å (3 O), Zn at 1.98 Å (4 O), Zn at 2.10 Å (4 O), In at 2.36 Å (5 O)", "from_the_defect_Å": 2.61, "in_the_perfect_film": "Zn at 1.96 Å (4 O), Zn at 2.00 Å (4 O), Zn at 2.01 Å (4 O), In at 2.37 Å (6 O)", "moved_from_there_Å": 0.14, "initial-state_shift_in_r²SCAN_eV": 0.71, "of_which_the_change_from_the_perfect_film_eV": 0.52, "shift_with_the_hole_eV": {"r²SCAN": 0.39, "LAK": 0.36, "HSE06": 0.36}}, {"line": "Zn 2p of atom 68", "is": "a metal that gains s electrons but holds little of the trapped ones", "neighbours": "O at 1.88, 1.91 and 1.94 Å; nearest metal Zn at 2.80 Å", "from_the_defect_Å": 2.42, "in_the_perfect_film": "O at 1.96, 2.00, 2.01 and 2.04 Å; nearest metal Zn at 3.03 Å", "moved_from_there_Å": 0.38, "s_electrons_gained_in_r²SCAN": 0.06, "initial-state_shift_in_r²SCAN_eV": 0.93, "of_which_the_change_from_the_perfect_film_eV": 0.68, "shift_with_the_hole_eV": {"r²SCAN": 0.44, "LAK": 0.4, "HSE06": 0.47}}, {"line": "In 3d of atom 9", "is": "a metal with a share of the trapped electrons", "neighbours": "O at 2.10, 2.13, 2.26, 2.36 and 2.36 Å; nearest metal Zn at 3.00 Å", "from_the_defect_Å": 2.18, "in_the_perfect_film": "O at 2.10, 2.13, 2.20, 2.25, 2.34 and 2.37 Å; nearest metal Zn at 2.99 Å", "moved_from_there_Å": 0.04, "s_electrons_gained_in_r²SCAN": 0.05, "initial-state_shift_in_r²SCAN_eV": 0.61, "of_which_the_change_from_the_perfect_film_eV": 0.4, "shift_with_the_hole_eV": {"r²SCAN": 0.08, "LAK": 0.09, "HSE06": 0.03}}], "other_atoms_within_4_Å": {"columns": "the atom (and its neighbours), its distance from the defect in Å, its initial-state shift in r²SCAN, and the change in that from the perfect film, in eV", "rows": ["Zn 45 (3 O, was 4 O) 1.79 0.91 0.83", "In 12 (4 O, was 5 O) 2.23 0.34 0.25", "O 123 (InZn3) 2.88 0.61 0.10", "O 104 (InZn3) 2.98 0.26 -0.02", "O 92 (In4) 3.05 0.40 0.04", "Zn 51 (4 O) 3.11 0.48 0.13", "O 150 (In2Zn2) 3.14 0.26 0.10", "O 127 (InZn3) 3.19 0.23 0.06", "Zn 65 (4 O) 3.19 0.20 0.04", "O 121 (Zn4) 3.21 0.30 0.10", "O 133 (Zn4) 3.40 0.07 -0.01", "Zn 48 (4 O) 3.67 0.00 0.07", "O 84 (InZn3) 3.69 0.07 0.06", "O 78 (Zn4) 3.81 0.18 0.07"]}, "initial-state_shifts_in_r²SCAN_of_the_cell's_80_O": {"mean_change_from_the_perfect_film_of_the_10_within_4_Å_eV": 0.1, "greatest_eV": {"here": 0.82, "at_the_same_sites_in_the_perfect_film": 0.8}, "number_over_+0.8_eV": {"here": 1, "at_the_same_sites_in_the_perfect_film": 1}}, "mean_seconds_for_one_hole_on_16_vCPUs,_with_the_last_two_starting_from_r²SCAN's_orbitals": {"the start in PBEsol": 185, "r²SCAN": 281, "LAK": 306, "HSE06": 1755}, "run_times": ["r²SCAN ground state, with core levels and field gradients, in VASP, 2 runs (152 to 153 atoms): 527 to 536 s each on 16 vCPUs (AMD EPYC, Intel Xeon).", "single points with a core hole in r²SCAN, then LAK, then HSE06, in VASP, 3 runs (152 atoms): 1,556 to 3,407 s each on 16 vCPUs (AMD EPYC, Intel Xeon).", "LAK ground state, with core levels and field gradients, in VASP (152 atoms): 553 s on 16 vCPUs (Intel Xeon).", "HSE06 ground state, with core levels and field gradients, in VASP (152 atoms): 3,086 s on 16 vCPUs (AMD EPYC)."]}